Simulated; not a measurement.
{"formula": "Sc5Al2Bi", "space_group": "I4/mcm", "property": "magnetic ground state among collinear orders", "method": {"name": "r²SCAN", "program": "dft", "known_error": "On metals with no moment on V to Ni or in an f shell in our tests, it told rightly whether a magnet has a net moment or is an antiferromagnet in 4 of 7, gave moments to 7 of 18 that have no magnetic order, and made weak magnets' moments several times too large. Its competing phases and elements may have used any of our builds. Put on one zero, their energies agreed within 0.13 meV per atom in nine of ten, but about one magnetic run in fifty ended in another state."}, "notes": ["The values leave out spin–orbit coupling."], "structure": {"cell": {"a": 7.714, "c": 12.04}, "sites": [["Sc", "4c", 0, 0, 0], ["Sc", "16l", 0.1544, 0.6544, 0.1461], ["Al", "8h", 0.3593, 0.8593, 0], ["Bi", "4a", 0, 0, 0.25]], "relaxed_in": "r²SCAN", "starting_structure": "a calculated one from the Alexandria database"}, "values": {"magnetic_order": "none", "kind_of_order_is_decided_in_this_method": true, "net_moment_μB_per_formula_unit": 0.0}, "ground_state": {"method": "r²SCAN", "program": "dft", "energy_above_hull_meV_per_atom": 26}, "notes_on_the_results": {"notes": ["No lower state came from starting with parallel or opposed spins."]}}